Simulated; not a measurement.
{"formula": "Ni9Al3C", "space_group": "P4/mmm", "property": "Bader charges", "method": {"name": "r²SCAN, with Bader's analysis of the density", "program": "our DFT code", "known_error": "In our tests on over 100 crystals, our DFT code's and VASP's mean charges of an element differed by 0.01 e in the median, and by about 0.3 e at most, in perchlorates, where our DFT code's match a calculation with all the electrons."}, "notes": ["Sites are numbered by element in the order of the structure's list, and are given only where an element's atoms differ by 0.05 e or more.", "A Bader charge is not an oxidation state: in a salt it's usually smaller, and in an alloy it also counts how the atoms share the space.", "Our own script averages the atoms' charges, and gives any maximum of the density on a bond between two like atoms of a non-metal or metalloid to those atoms.", "Electrons between the atoms, as in an electride, count as an atom's unless the density has a maximum there."], "structure": {"cell": {"a": 3.671, "c": 10.389}, "sites": [["Ni", "1a", 0, 0, 0], ["Ni", "2e", 0, 0.5, 0.5], ["Ni", "2g", 0, 0, 0.3233], ["Ni", "4i", 0, 0.5, 0.1597], ["Al", "1c", 0.5, 0.5, 0], ["Al", "2h", 0.5, 0.5, 0.3146], ["C", "1b", 0, 0, 0.5]], "relaxed_in": "r²SCAN", "starting_structure": "a calculated one from the Materials Project"}, "values": {"mean_charges_e": {"Ni": -0.52, "Al": 1.89, "C": -0.99}, "charges_of_unlike_sites_e": {"Ni1": -0.48, "Ni2": -0.11, "Ni3": -0.34, "Ni4": -0.83, "Al1": 1.96, "Al2": 1.85}, "mean_basin_volumes_Å3": {"Ni": 12.8, "Al": 5.9, "C": 7.3}}, "ground_state": {"method": "r²SCAN", "program": "our DFT code", "energy_above_hull_meV_per_atom": 55, "magnetic_order": "none"}, "run_times": {"this_property": ["Our DFT code, r²SCAN single point with Bader charges (13 atoms, 600 k-points): 78 s on 4 vCPUs (Intel Xeon)."]}}